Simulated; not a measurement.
{"formula": "PaCu4Si3", "space_group": "P4/mmm", "property": "electric field gradients and quadrupole couplings", "method": {"name": "r²SCAN", "program": "dft", "known_error": "In our tests on 74 crystals, 83 quadrupole couplings of various elements lay typically 10% from the measured ones, and within 25% four times in five, though small ones can be far off."}, "notes": ["The gradients are for atoms at rest. Vzz is the tensor's principal value of largest size. A coupling is the size of eQVzz/h, for the isotope's tabulated quadrupole moment Q (Stone, IAEA, INDC(NDS)-0833, 2021). A site's number counts its element's sites in the structure's order.", "Spin–orbit coupling is left out, which can move the gradients at and beside Pa. In our tests it moved some heavy elements' by next to nothing, and Bi's in Bi₂Se₃ by over half.", "The remaining notes are on the crystal's structure and ground state.", "Few compounds of Pa have been made, so a missing competing phase is likelier than usual.", "DFT can miss strong correlation in the 5f bands of protactinium, so the real states at the Fermi level may be quite different."], "caution": "Some of these results are doubtful; see the notes after them.", "values": {"sites": {"Pa": {"Vzz_1e21_V_per_m2": null}, "Cu": {"Vzz_1e21_V_per_m2": -1.66, "asymmetry": 0.44, "Vzz_axis": "along c (towards a neighbouring Cu)", "isotope": "63Cu", "quadrupole_coupling_size_MHz": 8.84, "highest_NQR_line_MHz": 4.56}, "Si1": {"Vzz_1e21_V_per_m2": 2.03, "asymmetry": 0.0}, "Si2": {"Vzz_1e21_V_per_m2": 2.03, "asymmetry": 0.0}}}, "structure": {"cell": {"a": 3.981, "c": 7.49}, "sites": [["Pa", "1a", 0, 0, 0], ["Cu", "4i", 0, 0.5, 0.3261], ["Si", "1b", 0, 0, 0.5], ["Si", "2h", 0.5, 0.5, 0.1532]], "relaxed_in": "r²SCAN", "starting_structure": "a calculated one from the Alexandria database"}, "ground_state": {"method": "r²SCAN", "program": "dft", "energy_above_hull_meV_per_atom": 0, "magnetic_order": "none"}, "notes_on_the_results": {"notes": ["In 10²¹ V/m², Vzz comes out as +15.8 (asymmetry 0.00) at Pa. That isn't given as a value, since the f shell may be partly filled, and this calculation can't be relied on for which of its orbitals are filled.", "By Löwdin's projections, Cu's d orbitals hold 9.69 electrons, and dxy + dx²−y² − (dxz + dyz)/2 − dz² is +0.02, with z along the axis of Vzz. These counts move charge from anions to cations, so they compare only between sites with like neighbours, and to about 0.03 electron. A positive imbalance makes Vzz more positive, but uneven p orbitals, which aren't counted, often outweigh it.", "At Si1 and Si2, a coarser mesh of k-points may change the gradient by up to a quarter, or by 0.04 × 10²¹ V/m² where it is small."]}, "run_times": {"this_property": ["r²SCAN single point with electric field gradients (8 atoms, 3,388 k-points): 23 s on 16 vCPUs (Intel Xeon).", "r²SCAN single point with electric field gradients (8 atoms, 1,536 k-points): 50 s on 4 vCPUs (Intel Xeon).", "r²SCAN single point (8 atoms, 810 k-points): 37 s on 4 vCPUs (Intel Xeon).", "Together these used 12 vCPU-minutes."]}}